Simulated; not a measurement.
{"formula": "KBaIrH6", "space_group": "F-43m", "property": "relaxed structure and formation energy", "method": {"name": "r²SCAN", "program": "dft", "known_error": "On compounds other than oxides and halides in our tests, it missed measured formation enthalpies by 0.06 eV per atom and volumes by 1.6% on average. Its competing phases and elements may have used any of our builds. Put on one zero, their energies agreed within 0.13 meV per atom in nine of ten, but about one magnetic run in fifty ended in another state."}, "notes": ["A learned potential took the relaxation's first steps, and DFT finished it. No distortion of lower symmetry was looked for, except any that an order of spins or orbitals brings, so the crystal may be unstable against one.", "The values with spin–orbit coupling rest on a further run, with no atom moved. All the others leave it out.", "The hull is built from a list of measured and predicted phases of these elements, in the same method. Most of those were relaxed by a learned potential and then loosely by DFT, which in a few left the potential's cell as it was.", "In our tests the cohesive energies of 22 transition metals missed by 0.4 eV per atom on average, and a compound carries its elements' errors in proportion.", "The formation energy leaves out zero-point energy, which matters with so much hydrogen.", "The formation energy is relative to bcc K, bcc Ba, fcc Ir and H₂ molecules.", "Our list of phases has no other structure of this formula, so none was compared.", "The gap in r²SCAN is typically 20 to 30% too narrow, by our tests.", "With spin–orbit coupling a gap in r²SCAN is usually too narrow, so it needn't be nearer the real one than the gap without."], "values": {"formation_energy_eV_per_atom": -0.649, "energy_above_hull_meV_per_atom": 0, "cohesive_energy_eV_per_atom": 3.32, "band_gap_eV": 3.38, "gap_is_direct": false, "least_direct_gap_eV": 3.48, "density_g_per_cm3": 4.83, "volume_Å3_per_atom": 14.31, "magnetic_order": "none", "formation_energy_with_spin_orbit_eV_per_atom": -0.649, "band_gap_with_spin_orbit_eV": 3.02, "least_direct_gap_with_spin_orbit_eV": 3.17, "dimensions_of_bonding": 3, "is_polar": false, "nearest_neighbours_Å": {"Ir–H": 1.68, "Ba–H": 2.85, "K–H": 2.85}, "neighbours": {"K": "12 H at 2.85 Å [distorted KH₁₂ cuboctahedron]", "Ba": "12 H at 2.85 Å [distorted BaH₁₂ cuboctahedron]", "Ir": "6 H at 1.68 Å [IrH₆ octahedron]", "H": "1 Ir at 1.68 Å, 2 K at 2.85 Å and 2 Ba at 2.85 Å"}, "shortest_distances_of_other_pairs_Å": {"K–Ir": 3.47, "Ba–Ir": 3.47}, "lowest_mixture_of_other_formulas": [{"formula": "Ba3Ir2H12", "space_group": "P-3m1", "share_of_atoms": 0.63, "formation_energy_eV_per_atom": -0.674, "structure_is_from": "the Materials Project"}, {"formula": "K3IrH6", "space_group": "Fm-3m", "share_of_atoms": 0.37, "formation_energy_eV_per_atom": -0.468, "structure_is_from": "OQMD"}], "energy_above_that_mixture_meV_per_atom": -52}, "structure": {"cell": {"a": 8.016}, "sites": [["K", "4a", 0, 0, 0], ["Ba", "4b", 0.5, 0.5, 0.5], ["Ir", "4c", 0.25, 0.25, 0.25], ["H", "24g", 0.0408, 0.25, 0.25]], "relaxed_in": "r²SCAN", "before_relaxation": {"source": "a calculated one, made by putting other elements into a structure from the Materials Project or the Crystallography Open Database and relaxing it with the learned potential PET-OMat", "space_group": "F-43m", "cell": {"a": 8.081}, "sites": [["K", "4a", 0, 0, 0], ["Ba", "4b", 0.5, 0.5, 0.5], ["Ir", "4c", 0.25, 0.25, 0.25], ["H", "24g", 0.0409, 0.25, 0.25]]}}, "notes_on_the_results": {"notes": ["Through its 12 H, Ba shares faces with 4 Ir, and corners with 12 Ba. Through its 6 H, Ir shares faces with 4 Ba. That count leaves out K.", "The relaxed crystal is itself among the listed phases, one built by analogy with a form of NaBaIrH₆.", "No moments survive from a start with parallel spins.", "The band gap is indirect, from Γ to X. The least direct gap lies at X."]}, "run_times": {"relaxation_and_ground_state": ["The learned potential PET-MAD, first guess at the structure, which DFT may not use (9 atoms): 12 s on 4 vCPUs (AMD EPYC).", "r²SCAN single point, 3 runs (9 atoms): from 3 s (4×4×4 k-mesh) to 5 s (4×4×4 k-mesh, spin-polarised) on 4 vCPUs (AMD EPYC), summing to 12 s.", "r²SCAN relaxation (9 atoms, 4×4×4 k-mesh, 4 steps): 4 s on 4 vCPUs (AMD EPYC).", "r²SCAN single point with band energies, 2 runs (9 atoms, 4×4×4 k-mesh): 4 s (bands at 33 k-points) and 6 s (bands at 6 k-points) on 4 vCPUs (AMD EPYC).", "r²SCAN+SOC single point with band energies (9 atoms, 4×4×4 k-mesh, bands at 9 k-points): 5 s on 4 vCPUs (AMD EPYC).", "r²SCAN+SOC single point with band energies (9 atoms, 4×4×4 k-mesh, with a search for the band edges over many further k-points): 6 s on 16 vCPUs (AMD EPYC).", "Together these used 4.5 vCPU-minutes."]}}